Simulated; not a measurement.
{"formula": "K2W2O7", "space_group": "P2_1/c", "property": "dielectric response", "method": {"name": "r²SCAN perturbation theory, at 0 K", "program": "dft", "known_error": "In our tests against measurements, in r²SCAN, electronic permittivities under 5, in transition metals' compounds, were typically 10% off (4 crystals), and static ones under 20 were 4% off (85, mostly measured at room temperature)."}, "notes": ["The indices and the reflectance, at normal incidence, hold well below the gap and above the vibrations, and the polarisability is by Clausius and Mossotti's relation. A single permittivity is a mean over directions, and the single index and the reflectance follow from the mean electronic permittivity. The principal indices are listed lowest first, and the birefringence is their spread.", "Tensors have x along a and y in the plane of a and b, and a Born tensor is that of the atom at its site's listed position, with a row for each direction of the field. An element's sites are numbered in the structure's order.", "The listed frequencies are harmonic, at Γ and transverse, with each degenerate set given once. Stability away from Γ wasn't calculated.", "The values leave out spin–orbit coupling.", "The remaining notes are on the crystal's structure and ground state.", "The measured crystal that matches it was made under high pressure, and may be only metastable at normal pressure.", "The gap in r²SCAN is typically 20 to 30% too narrow, by our tests."], "caution": "Some of these results are doubtful; see the notes after them.", "structure": {"cell": {"a": 3.899, "b": 13.696, "c": 6.003, "beta": 90.39}, "sites": [["K", "4e", 0.4879, 0.1677, 0.1707], ["W", "4e", 0.0492, 0.5667, 0.7834], ["O", "2a", 0, 0, 0], ["O", "4e", -0.0039, 0.0819, 0.4116], ["O", "4e", -0.0048, 0.1879, 0.8116], ["O", "4e", 0.4898, 0.056, 0.7243]], "relaxed_in": "r²SCAN", "starting_structure": "a measured one from the Crystallography Open Database"}, "values": {"static_permittivity": 16.8, "electronic_permittivity": 3.8, "ionic_permittivity": 13.0, "refractive_index": 1.95, "principal_refractive_indices": [1.778, 2.019, 2.039], "birefringence": 0.261, "reflectance_below_the_gap": 0.104, "electronic_polarisability_Å3_per_formula_unit": 18.5, "static_permittivity_tensor": [[14.4, 0, 0.8], [0, 9.38, 0], [0.8, 0, 26.6]], "electronic_permittivity_tensor": [[4.08, 0, -0.02], [0, 3.16, 0], [-0.02, 0, 4.15]], "born_charges_e": [{"site": "K", "mean": 1.28, "tensor": [[1.22, 0.01, -0.03], [0, 1.37, 0.14], [0, -0.12, 1.25]]}, {"site": "W", "mean": 6.7, "tensor": [[7.85, -0.19, -0.07], [-0.34, 4.4, -0.12], [0.03, -0.38, 7.86]]}, {"site": "O1", "mean": -2.86, "tensor": [[-1.44, 0.22, -0.25], [0.17, -1.53, 1.52], [-0.46, 2.44, -5.61]]}, {"site": "O2", "mean": -2.22, "tensor": [[-1.34, 0.09, 0.24], [0.06, -1.49, -0.24], [0.33, -0.7, -3.81]]}, {"site": "O3", "mean": -1.78, "tensor": [[-1.25, -0.21, -0.11], [-0.25, -2.8, -0.64], [-0.18, -0.76, -1.3]]}, {"site": "O4", "mean": -2.56, "tensor": [[-5.76, -0.16, 0.09], [-0.24, -0.71, 0.04], [0.04, -0.04, -1.2]]}], "infrared_active_frequencies_cm-1": [27, 34, 54, 99, 102, 113, 117, 125, 138, 168, 187, 223, 225, 267, 268, 284, 285, 304, 305, 344, 344, 371, 372, 416, 437, 615, 616, 713, 714, 801, 856, 905, 918], "permittivity_that_each_adds": [0.0, 0.05, 0.0, 1.5, 0.03, 0.04, 0.85, 1.6, 0.0, 1.21, 0.0, 0.03, 3.06, 0.58, 0.0, 1.7, 0.0, 0.14, 0.0, 0.07, 0.0, 0.02, 0.13, 0.16, 0.04, 0.05, 0.78, 0.01, 0.71, 0.19, 0.0, 0.02, 0.01], "other_optical_frequencies_cm-1": [83, 90, 98, 106, 109, 116, 119, 135, 142, 144, 185, 192, 235, 240, 256, 269, 307, 307, 327, 327, 387, 390, 489, 494, 694, 694, 734, 739, 896, 913], "highest_polar_longitudinal_frequency_cm-1": 927}, "ground_state": {"method": "r²SCAN", "program": "dft", "energy_above_hull_meV_per_atom": 0, "magnetic_order": "none"}, "notes_on_the_results": {"notes": ["The k-mesh may be coarse for the vibrations. It wasn't refined further, since a small error in their forces would change the static permittivity by under 4%.", "Of the 13.0 that the ions add to the mean permittivity, 3.06 comes from the vibration at 225 cm⁻¹ (kinetic energy 85% O and 13% W), 1.70 from that at 284 cm⁻¹ (87% O and 12% W) and 1.60 from that at 125 cm⁻¹ (82% K). The lowest vibration that adds 0.1 or more is at 99 cm⁻¹ (86% K), and adds 1.50. The polar vibrations' mean frequency, weighted by what each adds and taken over inverse squares, is 167 cm⁻¹. That leaves out those under 99 cm⁻¹, which together add only 0.05.", "The lowest optical vibration's kinetic energy is 70% W, 20% O and 10% K, and the highest one's 96% O.", "The structure's symmetry forbids piezoelectricity."]}, "run_times": {"this_property": ["r²SCAN DFPT Γ-point phonons, permittivity and Born charges with their ground state (22 atoms, 30 k-points, further k-points of its own for the field's response): 4.7 min on 4 vCPUs (Intel Xeon Platinum 8488C)."]}}